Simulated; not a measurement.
{"formula": "Cu4MnS4", "space_group": "I-42m", "property": "relaxed structure and formation energy", "method": {"name": "r²SCAN", "program": "dft", "known_error": "On magnetic metals in our tests, it missed measured formation enthalpies by 0.08 eV per atom and volumes by 2% on average. Its competing phases and elements may have used any of our builds. Put on one zero, their energies agreed within 0.13 meV per atom in nine of ten, but about one magnetic run in fifty ended in another state."}, "notes": ["A learned potential took the relaxation's first steps, and DFT finished it. No distortion of lower symmetry was looked for, except any that an order of spins or orbitals brings, so the crystal may be unstable against one.", "The hull is built from a list of measured and predicted phases of these elements, in the same method. Most of those were relaxed by a learned potential and then loosely by DFT, which in a few left the potential's cell as it was.", "In our tests the cohesive energies of 22 transition metals missed by 0.4 eV per atom on average, and a compound carries its elements' errors in proportion.", "The states at the Fermi level are averaged over about 0.1 eV.", "A label such as Cu1 counts that element's sites, in the structure's order.", "The formation energy is relative to fcc Cu, antiferromagnetic δ-Mn (lower in r²SCAN than its usual form) and orthorhombic S₈.", "Our list of phases has no other structure of this formula, so none was compared.", "r²SCAN can give a metal moments that are too large, or that the real one lacks, and can choose the wrong order."], "caution": "Some of these results are doubtful; see the notes after them.", "structure": {"cell": {"a": 5.347, "c": 10.594}, "sites": [["Cu", "4c", 0, 0.5, 0], ["Cu", "4e", 0, 0, 0.2545], ["Mn", "2a", 0, 0, 0], ["S", "8i", 0.2481, 0.2481, 0.126]], "relaxed_in": "r²SCAN", "before_relaxation": {"source": "a calculated one, made by putting other elements into a structure from the Materials Project or the Crystallography Open Database and relaxing it with the learned potential PET-OMat", "space_group": "I-42m", "cell": {"a": 5.385, "c": 10.529}, "sites": [["Cu", "4c", 0, 0.5, 0], ["Cu", "4e", 0, 0, 0.254], ["Mn", "2a", 0, 0, 0], ["S", "8i", 0.246, 0.246, 0.1257]]}}, "values": {"formation_energy_eV_per_atom": -0.447, "energy_above_hull_meV_per_atom": 16, "cohesive_energy_eV_per_atom": 3.85, "band_gap_eV": 0.0, "states_at_fermi_level_per_eV_per_atom": 0.37, "unenhanced_sommerfeld_coefficient_mJ_per_K2_per_mol_of_atoms": 0.88, "density_g_per_cm3": 4.79, "volume_Å3_per_atom": 16.83, "magnetic_order": "ferromagnetic", "kind_of_order_is_decided_in_this_method": true, "net_moment_μB_per_formula_unit": 3.0, "dimensions_of_bonding": 3, "is_polar": false, "nearest_neighbours_Å": {"Cu–S": 2.29, "Mn–S": 2.3}, "neighbours": {"Cu1": "4 S at 2.31 Å and 2 Mn at 2.67 Å [CuS₄ tetrahedron]", "Cu2": "4 S (2 at 2.29 and 2 at 2.32 Å) and 1 Mn at 2.70 Å [CuS₄ tetrahedron]", "Mn": "4 S at 2.30 Å and 6 Cu (4 at 2.67 and 2 at 2.70 Å) [MnS₄ tetrahedron]", "S": "4 Cu (1 at 2.29, 2 at 2.31 and 1 at 2.32 Å) and 1 Mn at 2.30 Å"}, "shortest_distances_of_other_pairs_Å": {"Cu–Cu": 3.73}, "lowest_mixture_of_other_formulas": [{"formula": "Cu3S2", "space_group": "P-42_1m", "share_of_atoms": 0.694, "formation_energy_eV_per_atom": -0.267, "structure_is_by_analogy": true}, {"formula": "CuMn2S4", "space_group": "Fd-3m", "share_of_atoms": 0.194, "formation_energy_eV_per_atom": -0.788, "structure_is_by_analogy": true}, {"formula": "MnS", "space_group": "F-43m", "share_of_atoms": 0.111, "formation_energy_eV_per_atom": -1.12, "structure_is_from": "the Materials Project"}], "energy_above_that_mixture_meV_per_atom": 16}, "notes_on_the_results": {"notes": ["Through its 4 S, Cu1 shares edges with 2 Mn, and corners with 12 Cu (Cu–S–Cu 108 to 110°). Through its 4 S, Cu2 shares an edge with 1 Mn, and corners with 12 Cu (Cu–S–Cu 108 to 110°) and 2 Mn. Through its 4 S, Mn shares edges with 6 Cu, and corners with 4 Cu.", "The MnS in the mixture lies 45 meV per atom below its usual form, which is in space group Fm-3m (COD 9008675).", "The relaxed crystal is itself among the listed phases, one from Alexandria.", "The Mn ions lie on a symmetry axis and, by a rough count from the net moment, may have their d level partly filled. Uniform strains that split it led to no clearly lower state, but no run started from a Jahn–Teller distortion that alternates from ion to ion. So r²SCAN could have missed a gap that needs such a distortion, or an order of the orbitals or charges."]}, "run_times": {"relaxation_and_ground_state": ["r²SCAN single point, 2 runs (9 atoms, spin-polarised): 10 s (75 k-points) and 26 s (600 k-points) on 4 vCPUs (Intel Xeon 6975P-C).", "r²SCAN relaxation (9 atoms, 245 k-points, spin-polarised, 5 steps): 62 s on 4 vCPUs (Intel Xeon Platinum 8259CL).", "r²SCAN single point, 5 runs (spin-polarised): from 13 s (18 atoms, 144 k-points, light settings) to 58 s (36 atoms, 128 k-points, light settings) on 16 vCPUs (AMD EPYC), summing to 2.5 min.", "r²SCAN single point, 5 runs (9 atoms, spin-polarised, light settings): from 11 s (147 k-points) to 28 s (8×8×8 k-mesh) on 4 vCPUs (AMD EPYC), summing to 94 s.", "r²SCAN relaxation (18 atoms, 128 k-points, spin-polarised, 5 steps): 38 s on 16 vCPUs (AMD EPYC).", "r²SCAN single point with band energies, 3 runs (9 atoms, 600 k-points, spin-polarised): from 27 s (bands at 35 k-points) to 83 s (bands at 153 k-points) on 4 vCPUs, summing to 2.5 min.", "Together these used 73 vCPU-minutes."]}}